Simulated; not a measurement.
{"property": "hyperfine couplings of a paramagnetic defect, as ESR and ENDOR would see them", "host": "bixbyite In₂O₃", "formula": "In2O3", "defect": "C on a site of O next to F on a site of O", "symbol": "C_O–F_O", "charge": 0, "spin_S": "1/2", "method": "Every coupling is calculated by DFT, and not measured, in the plane-wave PAW program VASP 6.6.1 (a patched build), with the tensors as in Szász, Hornos, Marsman and Gali (Phys. Rev. B 88, 075202). Each is under its method's name: the screened hybrid HSE06; DD-PBE0, an unscreened hybrid with a share of 1/ε∞ = 0.232 of exact exchange (with ε∞ from r²SCAN in our DFT code); the meta-GGA r²SCAN; or the GGA PBEsol. With less exact exchange a trapped carrier tends to spread further. The cell has 160 sites, on r²SCAN's lattice from our DFT code, with one mean-value k-point, a cutoff of 400 eV and the PAW files C, F, In_d and O. The starting structure and the spin came from an earlier search over sites, shapes and spins, in r²SCAN and HSE06 in our DFT code. HSE06 relaxed it at that spin, aiming at forces under 0.05 eV/Å. Each method was then made self-consistent at that one structure and spin, from HSE06's orbitals. To show the one k-point's error, which is probably smaller in the hybrids, PBEsol was also run on a 2×2×2 Monkhorst–Pack mesh. The contact term includes VASP's perturbative term for the core's polarisation at C, F and O, which VASP finds with a GGA's potential in every method. It leaves out the frozen core's polarisation at In. The calculation is scalar-relativistic, with no spin–orbit coupling, and so has no g shift and no orbital term. It has no vibrations either. Nuclear spins, moments and abundances are from EasySpin's table, after Stone (IAEA INDC(NDS)-0658 and 0650).", "lab_check": "For nuclei other than transition-metal guests' own, the method passed its check against 73 measured couplings of 45 centres: HSE06's median error in a coupling's size was 7%, with 65 within 30%. DD-PBE0's was 7%, r²SCAN's 10% and PBEsol's 19%. HSE06's median error in 16 measured quadrupole couplings' sizes was 8%, and 58 of 71 centres had the point group of their source's model. Signs weren't checked, and many of the measured values were read from abstracts or from others' tables. Another 8 measured centres have no finished calculation.", "known_error": "In tests in HSE06 on a few centres, the largest coupling of the atom with the most spin changed by up to 7% in a cell twice as large (5 centres, in SiC, AlN, Si₃N₄ and HfO₂), by up to 3% with a higher cutoff and finer grids (9 centres), and by under 1% when relaxed further (10). In the first two of those tests, weaker couplings changed by up to 11% and 6%. All of those were at the Γ point. For five more centres in smaller cells of InGaZnO₄, In₂O₃ and ZnO, three of them at a mean-value point, the higher cutoff and finer grids changed none by over 4%. In narrower gaps the spin reaches further, and the errors are larger: for Se⁺ in Si, in PBEsol, 512 sites on a mesh changed the nearest Si's coupling by about 20%, and a weaker one by over a factor of two. Each PAW file was tested on a few small radicals or free ions, against all-electron X2C in PySCF in the same functional, with the coupling's operator by our own code. Each isotope below has VASP's error in a for the worst test with s-like spin, and for the worst with pure p or d spin, whose a comes from polarisation alone, where there was such a test. Those errors are percentages of the all-electron HSE06 value, and a positive one lies on the side away from zero. With p or d spin, much of r²SCAN's and PBEsol's difference from HSE06 in a is this error in the core's treatment, so b and the atoms' spins compare the functionals more fairly. The field gradients weren't tested in that way. Quadrupole couplings of B, Zn, Ga, Ge and In may be somewhat off. Searching 61 defects again, with three times the random moves, found a lower state at 7 of their 183 stable charges (4%).", "definitions": "Couplings are for H = S·A·I, with the state's whole spin S, and include the sign of the isotope's magnetic moment. The isotropic part a is the contact term. The axial part b is half of the dipolar principal value of largest size, so an axial tensor has a + 2b along its axis and a − b across it. At g = 2, 28.0 MHz splits a line by 1 mT. Vzz is the electric field gradient's principal value of largest size, and η is |Vxx − Vyy|/|Vzz|. In the methods other than HSE06, b and Vzz are from the principal values whose axes lie nearest to HSE06's. An atom's spin is the net spin, in electrons, of all the space that is nearer to it than to any other atom, so a vacancy's is shared among its neighbours. The parts by angular momentum are those within its PAW sphere, which misses much of a diffuse orbital and can take in some of a neighbour's. Places are in Å from the defect's middle. They and the axes are in the Cartesian frame of the primitive cell below. A small v is a vacancy.", "notes": ["In the search this charge was never the lowest, at any Fermi level in the gap, so it would be seen only out of equilibrium, as after light or irradiation."], "structure_in_HSE06": {"in_words": "One C lies on a 4-fold site of O, with 4 In at 2.11 to 2.33 Å. One F lies 0.34 Å from a 4-fold site of O, with 4 In at 2.16 to 2.57 Å and 1 O at 2.73 Å. Those two atoms are 3.00 Å apart.", "atoms_as_element_x_y_z_spin": ["C -0.19 -0.07 1.48 0.69", "F 0.19 0.07 -1.48 0.01", "In -1.30 -1.24 0.12 0.01", "In 1.34 -1.61 -2.19 0.00", "In 0.95 1.50 0.52 0.02", "In -1.36 1.48 -2.14 0.00", "In 1.25 -0.84 2.96 0.01", "In -1.21 1.39 2.98 0.06", "O 2.40 0.00 -3.08 0.00", "O 2.55 0.43 1.52 0.09", "O -0.31 2.80 -0.79 0.00", "O 0.12 -2.70 -0.77 0.00", "O -2.59 0.42 -0.75 0.01", "O 0.15 2.85 2.04 0.01", "O 0.06 0.42 4.47 0.01"]}, "spin_on_all_atoms_by_element": {"HSE06": {"C": 0.69, "F": 0.01, "In": 0.09, "O": 0.22}, "DD-PBE0": {"C": 0.68, "F": 0.01, "In": 0.09, "O": 0.22}, "r²SCAN": {"C": 0.67, "F": 0.01, "In": 0.08, "O": 0.24}, "PBEsol": {"C": 0.61, "F": 0.01, "In": 0.09, "O": 0.3}, "PBEsol on the mesh": {"C": 0.61, "F": 0.01, "In": 0.09, "O": 0.3}}, "isotopes": {"¹³C": {"I": "1/2", "γ/2π_MHz/T": 10.708, "natural_abundance_percent": 1.07, "tests_on_radicals": {"with s-like spin": {"all_electron_a_in_HSE06_MHz": 288, "VASP's_error_percent": {"HSE06": 1, "r²SCAN": 9, "PBEsol": 5}}, "with pure p spin": {"all_electron_a_in_HSE06_MHz": 83.2, "VASP's_error_percent": {"HSE06": 5, "r²SCAN": 40, "PBEsol": 19}}, "VASP's_error_in_b_in_HSE06_percent": 3}}, "¹⁹F": {"I": "1/2", "γ/2π_MHz/T": 40.078, "natural_abundance_percent": 100.0, "tests_on_radicals": {"with s-like spin": {"all_electron_a_in_HSE06_MHz": 999, "VASP's_error_percent": {"HSE06": -1, "r²SCAN": 7, "PBEsol": 0}}, "with pure p spin": {"all_electron_a_in_HSE06_MHz": 153, "VASP's_error_percent": {"HSE06": 32, "r²SCAN": 205, "PBEsol": 59}}, "VASP's_error_in_b_in_HSE06_percent": 1}}, "¹¹⁵In": {"I": "9/2", "γ/2π_MHz/T": 9.386, "Q_barn": 0.77, "natural_abundance_percent": 95.71, "tests_on_radicals": {"with s-like spin": {"all_electron_a_in_HSE06_MHz": 3007, "VASP's_error_percent": {"HSE06": -3, "r²SCAN": 0, "PBEsol": 1}}, "with pure p spin": {"all_electron_a_in_HSE06_MHz": -489, "VASP's_error_percent": {"HSE06": -3, "r²SCAN": 2, "PBEsol": -2}}, "VASP's_error_in_b_in_HSE06_percent": 0}}, "¹⁷O": {"I": "5/2", "γ/2π_MHz/T": -5.774, "Q_barn": -0.0256, "natural_abundance_percent": 0.038, "tests_on_radicals": {"with s-like spin": {"all_electron_a_in_HSE06_MHz": -275, "VASP's_error_percent": {"HSE06": 3, "r²SCAN": 15, "PBEsol": 6}}, "with pure p spin": {"all_electron_a_in_HSE06_MHz": -58.8, "VASP's_error_percent": {"HSE06": 5, "r²SCAN": 69, "PBEsol": 19}}, "VASP's_error_in_b_in_HSE06_percent": 2}}}, "about_the_shells": "No symmetry was imposed on the runs. The approximate point group has those of the crystal's operations that keep the nearby atoms within 0.07 Å (0.2 Å in a flexible network, if its bonds match), and the main spins and their couplings within 15%, in HSE06 or on a mesh if one was run. Spins and tensors are averaged over it, since the supercell and its k-point often have less symmetry than the defect. Where they split like nuclei by more than that, the group found is too low. A shell is the nuclei of one element that lie about as far from the defect's middle and whose principal values match within about 5% of the largest, by symmetry or by chance. Its values are their mean, and its place, neighbours and axis are those of one of them. Only the defect's own atoms, those with the most spin and the most strongly coupled are given, and none that lies nearly as close to the defect's image in the next cell. The values are for one frozen structure, whose spin can be gathered on fewer atoms than ESR finds. A real centre that hops or tunnels between like distortions shows their average, and one on another of the host's sites may differ.", "approximate_point_group": "C1", "shells": [{"nucleus": "¹³C", "count": 1, "role": "the defect's own and the one with the most spin in HSE06", "place_Å": "-0.19 -0.07 1.48", "neighbours": "4 In at 2.11 to 2.33 Å", "spin_on_each_atom": {"HSE06": 0.686, "DD-PBE0": 0.683, "r²SCAN": 0.673, "PBEsol": 0.611, "PBEsol on the mesh": 0.607}, "spin_in_its_sphere_in_HSE06": {"s": 0.017, "p": 0.321}, "isotropic_a_MHz": {"HSE06": 41.2, "DD-PBE0": 40.8, "r²SCAN": 109, "PBEsol": 48.1, "PBEsol on the mesh": 48.1}, "core's_part_of_a_in_HSE06_MHz": -65.5, "axial_b_MHz": {"HSE06": 55.4, "DD-PBE0": 55.3, "r²SCAN": 56.2, "PBEsol": 48.3, "PBEsol on the mesh": 48.1}, "principal_values_in_HSE06_MHz": [152, -14.7, -13.7], "axis_of_b_in_HSE06": "0.93 -0.21 -0.31"}, {"nucleus": "¹⁹F", "count": 1, "role": "the defect's own", "place_Å": "0.19 0.07 -1.48", "from_the_nearest_atom_with_the_most_spin_Å": 3.0, "neighbours": "2 In at 2.16 to 2.19 Å", "spin_on_each_atom": {"HSE06": 0.005, "DD-PBE0": 0.005, "r²SCAN": 0.005, "PBEsol": 0.005, "PBEsol on the mesh": 0.005}, "spin_in_its_sphere_in_HSE06": {"p": 0.003}, "isotropic_a_MHz": {"HSE06": 5.44, "DD-PBE0": 5.12, "r²SCAN": 5.03, "PBEsol": -2.19, "PBEsol on the mesh": -0.71}, "core's_part_of_a_in_HSE06_MHz": -4.51, "axial_b_MHz": {"HSE06": 9.73, "DD-PBE0": 9.78, "r²SCAN": 10.0, "PBEsol": 10.1, "PBEsol on the mesh": 10.2}, "principal_values_in_HSE06_MHz": [24.9, -5.17, -3.42], "axis_of_b_in_HSE06": "0.39 0.05 0.92"}, {"nucleus": "¹¹⁵In", "count": 1, "place_Å": "-1.21 1.39 2.98", "from_the_nearest_atom_with_the_most_spin_Å": 2.33, "neighbours": "5 O at 2.18 to 2.21 Å and 1 C at 2.33 Å", "spin_on_each_atom": {"HSE06": 0.057, "DD-PBE0": 0.057, "r²SCAN": 0.051, "PBEsol": 0.049, "PBEsol on the mesh": 0.049}, "spin_in_its_sphere_in_HSE06": {"s": 0.016, "p": 0.027, "d": 0.015}, "isotropic_a_MHz": {"HSE06": 380, "DD-PBE0": 372, "r²SCAN": 291, "PBEsol": 302, "PBEsol on the mesh": 303}, "axial_b_MHz": {"HSE06": 38.1, "DD-PBE0": 38.0, "r²SCAN": 34.1, "PBEsol": 31.7, "PBEsol on the mesh": 31.5}, "principal_values_in_HSE06_MHz": [456, 343, 340], "axis_of_b_in_HSE06": "-0.22 0.69 0.69", "quadrupole_coupling_eQVzz/h_MHz": {"HSE06": 157, "DD-PBE0": 157, "r²SCAN": 148, "PBEsol": 150, "PBEsol on the mesh": 150}, "η_in_HSE06": 0.28}, {"nucleus": "¹¹⁵In", "count": 1, "place_Å": "-1.30 -1.24 0.12", "from_the_nearest_atom_with_the_most_spin_Å": 2.11, "neighbours": "1 C at 2.11 Å and 4 O at 2.14 to 2.28 Å", "spin_on_each_atom": {"HSE06": 0.006, "DD-PBE0": 0.006, "r²SCAN": 0.005, "PBEsol": 0.007, "PBEsol on the mesh": 0.008}, "spin_in_its_sphere_in_HSE06": {"s": -0.009, "d": 0.007}, "isotropic_a_MHz": {"HSE06": -250, "DD-PBE0": -245, "r²SCAN": -236, "PBEsol": -221, "PBEsol on the mesh": -210}, "axial_b_MHz": {"HSE06": 10.0, "DD-PBE0": 9.96, "r²SCAN": 9.77, "PBEsol": 8.86, "PBEsol on the mesh": 8.95}, "principal_values_in_HSE06_MHz": [-261, -258, -230], "axis_of_b_in_HSE06": "-0.35 0.64 0.68", "quadrupole_coupling_eQVzz/h_MHz": {"HSE06": -458, "DD-PBE0": -457, "r²SCAN": -434, "PBEsol": -419, "PBEsol on the mesh": -415}, "η_in_HSE06": 0.09}, {"nucleus": "¹¹⁵In", "count": 1, "place_Å": "0.95 1.50 0.52", "from_the_nearest_atom_with_the_most_spin_Å": 2.17, "neighbours": "4 O at 2.11 to 2.23 Å and 1 C at 2.17 Å", "spin_on_each_atom": {"HSE06": 0.018, "DD-PBE0": 0.018, "r²SCAN": 0.016, "PBEsol": 0.016, "PBEsol on the mesh": 0.017}, "spin_in_its_sphere_in_HSE06": {"s": 0.003, "p": 0.012, "d": 0.006}, "isotropic_a_MHz": {"HSE06": 62.4, "DD-PBE0": 60.1, "r²SCAN": 46.0, "PBEsol": 19.0, "PBEsol on the mesh": 28.4}, "axial_b_MHz": {"HSE06": 18.9, "DD-PBE0": 18.7, "r²SCAN": 17.4, "PBEsol": 16.2, "PBEsol on the mesh": 16.5}, "principal_values_in_HSE06_MHz": [100, 44.6, 42.5], "axis_of_b_in_HSE06": "0.34 0.93 -0.15", "quadrupole_coupling_eQVzz/h_MHz": {"HSE06": -358, "DD-PBE0": -357, "r²SCAN": -338, "PBEsol": -326, "PBEsol on the mesh": -329}, "η_in_HSE06": 0.9}, {"nucleus": "¹⁷O", "count": 1, "place_Å": "2.55 0.43 1.52", "from_the_nearest_atom_with_the_most_spin_Å": 2.79, "neighbours": "4 In at 2.14 to 2.33 Å", "spin_on_each_atom": {"HSE06": 0.092, "DD-PBE0": 0.093, "r²SCAN": 0.099, "PBEsol": 0.116, "PBEsol on the mesh": 0.116}, "spin_in_its_sphere_in_HSE06": {"s": 0.006, "p": 0.08}, "isotropic_a_MHz": {"HSE06": -43.9, "DD-PBE0": -43.3, "r²SCAN": -45.4, "PBEsol": -35.4, "PBEsol on the mesh": -36.2}, "core's_part_of_a_in_HSE06_MHz": 12.9, "axial_b_MHz": {"HSE06": -15.6, "DD-PBE0": -15.7, "r²SCAN": -16.6, "PBEsol": -18.5, "PBEsol on the mesh": -18.5}, "principal_values_in_HSE06_MHz": [-75.0, -28.5, -28.0], "axis_of_b_in_HSE06": "0.97 0.21 0.08", "quadrupole_coupling_eQVzz/h_MHz": {"HSE06": 2.49, "DD-PBE0": 2.49, "r²SCAN": 2.44, "PBEsol": 2.52, "PBEsol on the mesh": 2.57}, "η_in_HSE06": 0.15}, {"nucleus": "¹¹⁵In", "count": 1, "place_Å": "1.25 -0.84 2.96", "from_the_nearest_atom_with_the_most_spin_Å": 2.21, "neighbours": "5 O at 2.15 to 2.33 Å and 1 C at 2.21 Å", "spin_on_each_atom": {"HSE06": 0.014, "DD-PBE0": 0.014, "r²SCAN": 0.013, "PBEsol": 0.015, "PBEsol on the mesh": 0.014}, "spin_in_its_sphere_in_HSE06": {"s": 0.001, "p": 0.009, "d": 0.006}, "isotropic_a_MHz": {"PBEsol": 1.47, "PBEsol on the mesh": -4.25}, "axial_b_MHz": {"HSE06": 15.6, "DD-PBE0": 15.6, "r²SCAN": 14.2, "PBEsol": 14.7, "PBEsol on the mesh": 13.9}, "principal_values_in_HSE06_MHz": [46.4, -0.85, -0.02], "axis_of_b_in_HSE06": "0.46 -0.23 0.86", "quadrupole_coupling_eQVzz/h_MHz": {"HSE06": -165, "DD-PBE0": -164, "r²SCAN": -157, "PBEsol": -144, "PBEsol on the mesh": -148}, "η_in_HSE06": 0.38}, {"nucleus": "¹⁷O", "count": 1, "place_Å": "-2.59 2.36 1.54", "from_the_nearest_atom_with_the_most_spin_Å": 3.42, "neighbours": "4 In at 2.13 to 2.22 Å", "spin_on_each_atom": {"HSE06": 0.029, "DD-PBE0": 0.03, "r²SCAN": 0.032, "PBEsol": 0.037, "PBEsol on the mesh": 0.036}, "spin_in_its_sphere_in_HSE06": {"s": 0.001, "p": 0.025}, "isotropic_a_MHz": {"HSE06": -10.7, "DD-PBE0": -10.5, "r²SCAN": -11.0, "PBEsol": -8.46, "PBEsol on the mesh": -8.85}, "core's_part_of_a_in_HSE06_MHz": 4.06, "axial_b_MHz": {"HSE06": -4.94, "DD-PBE0": -5.0, "r²SCAN": -5.32, "PBEsol": -5.86, "PBEsol on the mesh": -5.65}, "principal_values_in_HSE06_MHz": [-20.6, -5.76, -5.72], "axis_of_b_in_HSE06": "-0.57 0.78 -0.25", "quadrupole_coupling_eQVzz/h_MHz": {"HSE06": 1.39, "DD-PBE0": 1.39, "r²SCAN": 1.34, "PBEsol": 1.28, "PBEsol on the mesh": 1.25}, "η_in_HSE06": 0.4}], "agreement_between_methods": {"about": "Each is against HSE06. The overlap is 1 − Σ|s − s′|/Σ(|s| + |s′|) over all atoms, and is 1 where their spins are the same. The counts and the mean are over the shells above that have a principal value of 5 MHz or more in HSE06, and the mean is of the changes' sizes, in the principal value whose axis lies nearest to that of HSE06's largest. DD-PBE0 has nearly HSE06's share of exact exchange in this host, so their agreement is little test.", "DD-PBE0": {"overlap_of_the_atoms'_spins": 1.0, "shells_with_the_same_sign_of_a": "8 of 8", "same_strongest_shell": true, "mean_change_in_the_largest_principal_value_percent": 1}, "r²SCAN": {"overlap_of_the_atoms'_spins": 0.97, "shells_with_the_same_sign_of_a": "7 of 8", "same_strongest_shell": true, "mean_change_in_the_largest_principal_value_percent": 20}, "PBEsol": {"overlap_of_the_atoms'_spins": 0.91, "shells_with_the_same_sign_of_a": "7 of 8", "same_strongest_shell": true, "mean_change_in_the_largest_principal_value_percent": 19}}, "host_crystal": {"space_group": "Ia-3", "primitive_cell_Å": ["5.0785 5.0785 5.0785", "5.0785 -5.0785 -5.0785", "-5.0785 5.0785 -5.0785"], "supercell_matrix": [[-1, 1, 0], [-1, -1, -2], [-1, -2, -1]], "nearest_image_Å": 14.4}, "run_times": ["a rough start in PBEsol or PBEsol+U, an HSE06 relaxation, and the couplings in HSE06 and then in the three other methods, and in PBEsol on a mesh, in VASP (160 atoms): 14,030 s on 32 vCPUs (AMD EPYC)."]}